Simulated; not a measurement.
{"formula": "KGdHgS3", "space_group": "Cmcm", "property": "refractive index and optical absorption", "method": {"name": "r²SCAN+rVV10 by independent particles, moved to HSE06's gap, without excitons, local fields, phonons or spin–orbit coupling", "program": "dft", "known_error": "We have no test on magnets, and in our tests on 54 other crystals with direct gaps over 1.2 eV, it missed the refractive index measured below the gap by 3% on average."}, "notes": ["The onsets share the error of HSE06's gap. In our tests on 150 semiconductors to which it gave 1 to 4 eV, HSE06 missed the measured gap by 0.3 eV on average, and was up to about 1 eV too narrow in ionic ones.", "The remaining notes are on the crystal's structure and ground state.", "The gap in r²SCAN+rVV10 is typically 20 to 30% too narrow, by our tests.", "r²SCAN+rVV10 can choose the wrong magnetic order, or give one to a crystal that really has none."], "structure": {"cell": {"a": 4.114, "b": 14.045, "c": 10.69}, "sites": [["K", "4c", 0, 0.2616, 0.25], ["Gd", "4a", 0, 0, 0], ["Hg", "4c", 0, 0.5526, 0.25], ["S", "4c", 0, 0.9342, 0.25], ["S", "8f", 0, 0.3688, 0.5445]], "relaxed_in": "r²SCAN+rVV10", "starting_structure": "a calculated one from the Alexandria database"}, "values": {"refractive_index_at_long_wavelengths": 2.32, "electronic_permittivity": 5.4, "refractive_index_at_589_nm": 2.46, "refractive_index_at_589_nm_by_polarisation": {"along a": 2.46, "along b": 2.35, "along c": 2.57}, "birefringence_at_long_wavelengths": 0.184, "birefringence_at_589_nm": 0.219, "abbe_number": 11, "onset_of_direct_absorption_at_1_per_μm_eV": 2.9, "onset_above_band_gap_eV": 0.09, "onset_of_direct_absorption_at_10_per_μm_eV": 3.65, "direct_absorption_at_589_nm_per_μm": 0, "efficiency_of_an_ideal_solar_cell_0.5_μm_thick_by_direct_absorption_percent": 5.7}, "ground_state": {"method": "r²SCAN+rVV10", "program": "dft", "energy_above_hull_meV_per_atom": 58, "magnetic_order": "antiferromagnetic"}, "notes_on_the_results": {"notes": ["Every transition is moved up by 0.63 eV, which makes the least direct gap 2.81 eV, as in HSE06. That is also its band gap.", "The transition across r²SCAN+rVV10's least direct gap is allowed: its Kane energy 2|p|²/m is 1.35 eV, as a mean over polarisations (0.00 along a, 4.1 along b and 0.00 along c). Another strong transition lies only 0.08 eV higher, and isn't counted.", "Some polarisation reaches 1 per μm at 2.83 eV, and at 3.06 eV all of them do, a spread of 0.23 eV. By axis, it is first reached at 2.91 eV along a, 2.83 eV along b and 3.06 eV along c.", "Up to 10 eV, the mean ε₂, smoothed by 0.1 eV, has peaks of 7.8 at 4.8 eV, 6.9 at 6.5 eV and 6.0 at 8.0 eV.", "Sunlight (AM1.5G) offers 3.0 mA/cm² above the band gap of 2.81 eV, of which a film 500 nm thick on a mirror, with no reflection at its front, absorbs 2.5. With only the radiative loss of a perfect absorber with that gap, a film's efficiency would be 5.7%.", "In a magnet one shift for all transitions is crude, and those within an ion's own shell, which colour many such crystals, are missing. If p, d or f levels of Hg form a band edge, spin–orbit coupling mixes them, which can shrink the spread between polarisations. r²SCAN+rVV10 misplaces the f levels of Gd, so the transitions from or to them are unreliable."]}, "run_times": {"this_property": ["HSE06 single point with band energies (24 atoms, 12 k-points, bands at 6 k-points, spin-polarised): 46 s on 32 vCPUs (Intel Xeon).", "r²SCAN+rVV10 single point with independent-particle optics (24 atoms, 72 k-points, 290 bands, k·p interpolation between the k-points, spin-polarised): 2.8 min on 16 vCPUs (Intel Xeon).", "r²SCAN+rVV10 single point with independent-particle optics (24 atoms, 72 k-points, 1 k-point for the optics, 91 empty bands, spin-polarised): 70 s on 16 vCPUs (Intel Xeon).", "Together these used 88 vCPU-minutes."]}}